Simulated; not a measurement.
{"series": "A free film of body-centred tetragonal (P4₂/mnm) ZnO with (100) faces, 6 layers of cations thick, in a 2×1 cell, at its crystal's own lattice, with both faces ended alike", "what_changes": "the ending", "about": "These values are gathered from the members' own records, and the series may have further members that aren't given here. A pair of members is compared in the methods that have both. The methods disagree on it if two put it in opposite orders, each by more than any stated margin, and it's otherwise too close to tell if one is within that margin. Signs are counted likewise. A percentage is null where the mean size is within the margin. Agreement between methods doesn't show that they're right.", "quantities": [{"quantity": "the mean surface energy of its two faces, against free H2O at 0 K, in J/m²", "methods_and_checks": ["Single points, in VASP unless another code is named, on r²SCAN+rVV10 structures that the learned potential PET-MAD searched, at 0 K with static nuclei. One-shot HSE06 is HSE06's energy and levels on r²SCAN+rVV10's orbitals, without self-consistency. r²SCAN+rVV10's adsorption energies of water, with no vibrations, against 10 heats measured on oxides' powders: 39% off on average (our mark is 25%), and 10 are too large in size; the changes between them are 59% off (mark 50%), and 26 of 33 go the right way. This missed our marks. r²SCAN+rVV10's adsorption energies of water and ammonia, with no vibrations, against 6 from thermal desorption off single faces of TiO2 and MgO: 24% off on average (our mark is 25%), and 5 are too large in size; the changes between them are 40% off (mark 50%), and 6 of 6 go the right way. This met our marks. r²SCAN+rVV10's surface energies with water, against 7 measured on powders: 62% off on average (our mark is 25%), and 0 are too large in size; the changes between them are 92% off (mark 50%), and 13 of 17 go the right way. This missed our marks. A search with twice the effort, from another seed, found a lower form, by over 0.02 J/m², in 3 of 34 films with an ending or moved ions that keep their phase. The largest gain was 0.09 J/m², or 8% of their mean surface energy. The records give the forms so found, but a film with no such start may have missed as much."], "members": [{"member": "2 × (H2O taken up) on each face", "note": "It lies on another cut of the crystal than the one that breaks the fewest bonds, on which it ended higher or left its phase. Its cut leaves part of a rumpled layer on each face, so each of its layers here joins parts of two. Like films may lie on either cut, and a difference between them can be mainly due to that. The bare film that its change counts from lies on another cut of the crystal, so that change includes rearranging the film from one cut to the other.", "r²SCAN+rVV10": -0.214, "r²SCAN": -0.284, "PBEsol": -0.297, "LDA": -0.411, "one-shot HSE06": -0.293}, {"member": "4 × (H2O taken up) on each face", "note": "Some of its molecules are on no cation, and its levels depend on how those are turned, so they aren't compared.", "r²SCAN+rVV10": -0.929, "r²SCAN": -0.891, "PBEsol": -1.063, "LDA": -1.529, "one-shot HSE06": -0.777}], "agreement": {"margin": 0.02, "all methods": {"on_each_member's_sign": {"agree": 2, "disagree": 0}, "on_each_pair's_order": {"agree": 1, "disagree": 0}}, "r²SCAN against r²SCAN+rVV10": {"on_each_member's_sign": {"agree": 2, "disagree": 0}, "on_each_pair's_order": {"agree": 1, "disagree": 0}, "mean_difference": -0.016, "mean_absolute_difference_as_percent_of_the_mean_size": 9.4, "mean_absolute_difference_in_changes_between_members_as_percent_of_their_mean_size": 15.1}, "PBEsol against r²SCAN+rVV10": {"on_each_member's_sign": {"agree": 2, "disagree": 0}, "on_each_pair's_order": {"agree": 1, "disagree": 0}, "mean_difference": -0.108, "mean_absolute_difference_as_percent_of_the_mean_size": 19.0, "mean_absolute_difference_in_changes_between_members_as_percent_of_their_mean_size": 7.1}, "LDA against r²SCAN+rVV10": {"on_each_member's_sign": {"agree": 2, "disagree": 0}, "on_each_pair's_order": {"agree": 1, "disagree": 0}, "mean_difference": -0.398, "mean_absolute_difference_as_percent_of_the_mean_size": 69.7, "mean_absolute_difference_in_changes_between_members_as_percent_of_their_mean_size": 56.4}, "one-shot HSE06 against r²SCAN+rVV10": {"on_each_member's_sign": {"agree": 2, "disagree": 0}, "on_each_pair's_order": {"agree": 1, "disagree": 0}, "mean_difference": 0.0365, "mean_absolute_difference_as_percent_of_the_mean_size": 20.2, "mean_absolute_difference_in_changes_between_members_as_percent_of_their_mean_size": 32.3}}}, {"quantity": "the film's energy over the compound's usual crystal, against free H2O at 0 K, in meV per cation", "methods_and_checks": ["Single points, in VASP unless another code is named, on r²SCAN+rVV10 structures that the learned potential PET-MAD searched, at 0 K with static nuclei. One-shot HSE06 is HSE06's energy and levels on r²SCAN+rVV10's orbitals, without self-consistency. r²SCAN+rVV10's adsorption energies of water, with no vibrations, against 10 heats measured on oxides' powders: 39% off on average (our mark is 25%), and 10 are too large in size; the changes between them are 59% off (mark 50%), and 26 of 33 go the right way. This missed our marks. r²SCAN+rVV10's adsorption energies of water and ammonia, with no vibrations, against 6 from thermal desorption off single faces of TiO2 and MgO: 24% off on average (our mark is 25%), and 5 are too large in size; the changes between them are 40% off (mark 50%), and 6 of 6 go the right way. This met our marks. r²SCAN+rVV10's surface energies with water, against 7 measured on powders: 62% off on average (our mark is 25%), and 0 are too large in size; the changes between them are 92% off (mark 50%), and 13 of 17 go the right way. This missed our marks. A search with twice the effort, from another seed, found a lower form, by over 0.02 J/m², in 3 of 34 films with an ending or moved ions that keep their phase. The largest gain was 0.09 J/m², or 8% of their mean surface energy. The records give the forms so found, but a film with no such start may have missed as much."], "members": [{"member": "2 × (H2O taken up) on each face", "note": "It lies on another cut of the crystal than the one that breaks the fewest bonds, on which it ended higher or left its phase. Its cut leaves part of a rumpled layer on each face, so each of its layers here joins parts of two. Like films may lie on either cut, and a difference between them can be mainly due to that. The bare film that its change counts from lies on another cut of the crystal, so that change includes rearranging the film from one cut to the other.", "r²SCAN+rVV10": 36.9, "r²SCAN": 12.7, "PBEsol": 6.8, "LDA": -3.4, "one-shot HSE06": -3.7}, {"member": "4 × (H2O taken up) on each face", "note": "Some of its molecules are on no cation, and its levels depend on how those are turned, so they aren't compared.", "r²SCAN+rVV10": -96.1, "r²SCAN": -100.3, "PBEsol": -135.6, "LDA": -211.3, "one-shot HSE06": -93.7}], "agreement": {"margin": 3.0, "all methods": {"on_each_member's_sign": {"agree": 1, "disagree": 1}, "on_each_pair's_order": {"agree": 1, "disagree": 0}}, "r²SCAN against r²SCAN+rVV10": {"on_each_member's_sign": {"agree": 2, "disagree": 0}, "on_each_pair's_order": {"agree": 1, "disagree": 0}, "mean_difference": -14.2, "mean_absolute_difference_as_percent_of_the_mean_size": 21.4, "mean_absolute_difference_in_changes_between_members_as_percent_of_their_mean_size": 15.0}, "PBEsol against r²SCAN+rVV10": {"on_each_member's_sign": {"agree": 2, "disagree": 0}, "on_each_pair's_order": {"agree": 1, "disagree": 0}, "mean_difference": -34.8, "mean_absolute_difference_as_percent_of_the_mean_size": 52.3, "mean_absolute_difference_in_changes_between_members_as_percent_of_their_mean_size": 7.1}, "LDA against r²SCAN+rVV10": {"on_each_member's_sign": {"agree": 1, "disagree": 1}, "on_each_pair's_order": {"agree": 1, "disagree": 0}, "mean_difference": -77.8, "mean_absolute_difference_as_percent_of_the_mean_size": 116.9, "mean_absolute_difference_in_changes_between_members_as_percent_of_their_mean_size": 56.3}, "one-shot HSE06 against r²SCAN+rVV10": {"on_each_member's_sign": {"agree": 1, "disagree": 1}, "on_each_pair's_order": {"agree": 1, "disagree": 0}, "mean_difference": -19.1, "mean_absolute_difference_as_percent_of_the_mean_size": 32.3, "mean_absolute_difference_in_changes_between_members_as_percent_of_their_mean_size": 32.3}}}, {"quantity": "the film's gap, in eV", "methods_and_checks": ["Single points, in VASP unless another code is named, on r²SCAN+rVV10 structures that the learned potential PET-MAD searched, at 0 K with static nuclei. One-shot HSE06 is HSE06's energy and levels on r²SCAN+rVV10's orbitals, without self-consistency. The crystals' ionisation energies in HSE06, one-shot or self-consistent, against 9 from photoemission on oxides and GaN: 7% off on average (our mark is 10%), and 3 are too large in size; the changes between them are 71% off (mark 50%), and 24 of 27 go the right way. This missed our marks. A search with twice the effort, from another seed, found a lower form, by over 0.02 J/m², in 3 of 34 films with an ending or moved ions that keep their phase. The largest gain was 0.09 J/m², or 8% of their mean surface energy. The records give the forms so found, but a film with no such start may have missed as much. With hydrogen on the faces, the levels depend on which of several nearly tied arrangements is lowest. In 33 of our first 94 watered films with several forms, those within 0.1 eV of each other differed by over 0.5 eV in the vacuum's step, and by up to 1.9 eV, or 30% of an ionisation energy. One-shot gaps are wider than self-consistent ones by 10% in TiO2, 32% in CeO2, and within 5% of them in our other compounds that had both."], "members": [{"member": "2 × (H2O taken up) on each face", "note": "It lies on another cut of the crystal than the one that breaks the fewest bonds, on which it ended higher or left its phase. Its cut leaves part of a rumpled layer on each face, so each of its layers here joins parts of two. Like films may lie on either cut, and a difference between them can be mainly due to that. The bare film that its change counts from lies on another cut of the crystal, so that change includes rearranging the film from one cut to the other.", "r²SCAN+rVV10": 1.48, "one-shot HSE06": 2.89}, {"member": "4 × (H2O taken up) on each face", "note": "Some of its molecules are on no cation, and its levels depend on how those are turned, so they aren't compared."}, {"member": "2 × (HF taken up) on each face", "note": "It lies on another cut of the crystal than the one that breaks the fewest bonds, on which it ended higher or left its phase. Its cut leaves part of a rumpled layer on each face, so each of its layers here joins parts of two. Like films may lie on either cut, and a difference between them can be mainly due to that. The bare film that its change counts from lies on another cut of the crystal, so that change includes rearranging the film from one cut to the other.", "r²SCAN+rVV10": 1.49, "one-shot HSE06": 2.89}], "agreement": {"margin": 0.05, "one-shot HSE06 against r²SCAN+rVV10": {"on_each_member's_sign": {"agree": 2, "disagree": 0}, "on_each_pair's_order": {"agree": 0, "disagree": 0, "too_close_to_tell": 1}, "mean_difference": 1.41, "mean_absolute_difference_as_percent_of_the_mean_size": 94.6, "mean_absolute_difference_in_changes_between_members_as_percent_of_their_mean_size": null}}}, {"quantity": "the crystal's ionisation energy through the film's faces, as their mean, in eV", "methods_and_checks": ["Single points, in VASP unless another code is named, on r²SCAN+rVV10 structures that the learned potential PET-MAD searched, at 0 K with static nuclei. One-shot HSE06 is HSE06's energy and levels on r²SCAN+rVV10's orbitals, without self-consistency. The crystals' ionisation energies in HSE06, one-shot or self-consistent, against 9 from photoemission on oxides and GaN: 7% off on average (our mark is 10%), and 3 are too large in size; the changes between them are 71% off (mark 50%), and 24 of 27 go the right way. This missed our marks. A search with twice the effort, from another seed, found a lower form, by over 0.02 J/m², in 3 of 34 films with an ending or moved ions that keep their phase. The largest gain was 0.09 J/m², or 8% of their mean surface energy. The records give the forms so found, but a film with no such start may have missed as much. With hydrogen on the faces, the levels depend on which of several nearly tied arrangements is lowest. In 33 of our first 94 watered films with several forms, those within 0.1 eV of each other differed by over 0.5 eV in the vacuum's step, and by up to 1.9 eV, or 30% of an ionisation energy. One-shot gaps are wider than self-consistent ones by 10% in TiO2, 32% in CeO2, and within 5% of them in our other compounds that had both."], "members": [{"member": "2 × (H2O taken up) on each face", "note": "It lies on another cut of the crystal than the one that breaks the fewest bonds, on which it ended higher or left its phase. Its cut leaves part of a rumpled layer on each face, so each of its layers here joins parts of two. Like films may lie on either cut, and a difference between them can be mainly due to that. The bare film that its change counts from lies on another cut of the crystal, so that change includes rearranging the film from one cut to the other.", "r²SCAN+rVV10": 5.32, "one-shot HSE06": 6.4}, {"member": "4 × (H2O taken up) on each face", "note": "Some of its molecules are on no cation, and its levels depend on how those are turned, so they aren't compared."}, {"member": "2 × (HF taken up) on each face", "note": "It lies on another cut of the crystal than the one that breaks the fewest bonds, on which it ended higher or left its phase. Its cut leaves part of a rumpled layer on each face, so each of its layers here joins parts of two. Like films may lie on either cut, and a difference between them can be mainly due to that. The bare film that its change counts from lies on another cut of the crystal, so that change includes rearranging the film from one cut to the other.", "r²SCAN+rVV10": 6.55, "one-shot HSE06": 7.64}], "agreement": {"margin": 0.05, "one-shot HSE06 against r²SCAN+rVV10": {"on_each_member's_sign": {"agree": 2, "disagree": 0}, "on_each_pair's_order": {"agree": 1, "disagree": 0}, "mean_difference": 1.08, "mean_absolute_difference_as_percent_of_the_mean_size": 18.3, "mean_absolute_difference_in_changes_between_members_as_percent_of_their_mean_size": 0.8}}}, {"quantity": "the energy of the change from the bare film, against free H2O at 0 K, in eV for each (H2O taken up)", "methods_and_checks": ["Single points, in VASP unless another code is named, on r²SCAN+rVV10 structures that the learned potential PET-MAD searched, at 0 K with static nuclei. One-shot HSE06 is HSE06's energy and levels on r²SCAN+rVV10's orbitals, without self-consistency. r²SCAN+rVV10's adsorption energies of water, with no vibrations, against 10 heats measured on oxides' powders: 39% off on average (our mark is 25%), and 10 are too large in size; the changes between them are 59% off (mark 50%), and 26 of 33 go the right way. This missed our marks. r²SCAN+rVV10's adsorption energies of water and ammonia, with no vibrations, against 6 from thermal desorption off single faces of TiO2 and MgO: 24% off on average (our mark is 25%), and 5 are too large in size; the changes between them are 40% off (mark 50%), and 6 of 6 go the right way. This met our marks. r²SCAN+rVV10's surface energies with water, against 7 measured on powders: 62% off on average (our mark is 25%), and 0 are too large in size; the changes between them are 92% off (mark 50%), and 13 of 17 go the right way. This missed our marks. A search with twice the effort, from another seed, found a lower form, by over 0.02 J/m², in 3 of 34 films with an ending or moved ions that keep their phase. The largest gain was 0.09 J/m², or 8% of their mean surface energy. The records give the forms so found, but a film with no such start may have missed as much."], "members": [{"member": "2 × (H2O taken up) on each face", "note": "It lies on another cut of the crystal than the one that breaks the fewest bonds, on which it ended higher or left its phase. Its cut leaves part of a rumpled layer on each face, so each of its layers here joins parts of two. Like films may lie on either cut, and a difference between them can be mainly due to that. The bare film that its change counts from lies on another cut of the crystal, so that change includes rearranging the film from one cut to the other.", "r²SCAN+rVV10": -1.268, "r²SCAN": -1.174, "PBEsol": -1.083, "LDA": -1.327, "one-shot HSE06": -1.074}, {"member": "4 × (H2O taken up) on each face", "note": "Some of its molecules are on no cation, and its levels depend on how those are turned, so they aren't compared.", "r²SCAN+rVV10": -1.033, "r²SCAN": -0.926, "PBEsol": -0.969, "LDA": -1.288, "one-shot HSE06": -0.807}], "agreement": {"margin": 0.03, "all methods": {"on_each_member's_sign": {"agree": 2, "disagree": 0}, "on_each_pair's_order": {"agree": 1, "disagree": 0}}, "r²SCAN against r²SCAN+rVV10": {"on_each_member's_sign": {"agree": 2, "disagree": 0}, "on_each_pair's_order": {"agree": 1, "disagree": 0}, "mean_difference": 0.1, "mean_absolute_difference_as_percent_of_the_mean_size": 8.7, "mean_absolute_difference_in_changes_between_members_as_percent_of_their_mean_size": 5.5}, "PBEsol against r²SCAN+rVV10": {"on_each_member's_sign": {"agree": 2, "disagree": 0}, "on_each_pair's_order": {"agree": 1, "disagree": 0}, "mean_difference": 0.124, "mean_absolute_difference_as_percent_of_the_mean_size": 10.8, "mean_absolute_difference_in_changes_between_members_as_percent_of_their_mean_size": 51.5}, "LDA against r²SCAN+rVV10": {"on_each_member's_sign": {"agree": 2, "disagree": 0}, "on_each_pair's_order": {"agree": 1, "disagree": 0}, "mean_difference": -0.157, "mean_absolute_difference_as_percent_of_the_mean_size": 13.6, "mean_absolute_difference_in_changes_between_members_as_percent_of_their_mean_size": 83.4}, "one-shot HSE06 against r²SCAN+rVV10": {"on_each_member's_sign": {"agree": 2, "disagree": 0}, "on_each_pair's_order": {"agree": 1, "disagree": 0}, "mean_difference": 0.21, "mean_absolute_difference_as_percent_of_the_mean_size": 18.3, "mean_absolute_difference_in_changes_between_members_as_percent_of_their_mean_size": 13.6}}}, {"quantity": "the mean surface stress, in N/m", "methods_and_checks": ["Single points, in VASP unless another code is named, on r²SCAN+rVV10 structures that the learned potential PET-MAD searched, at 0 K with static nuclei. One-shot HSE06 is HSE06's energy and levels on r²SCAN+rVV10's orbitals, without self-consistency. It hasn't been checked against measurements. A search with twice the effort, from another seed, found a lower form, by over 0.02 J/m², in 3 of 34 films with an ending or moved ions that keep their phase. The largest gain was 0.09 J/m², or 8% of their mean surface energy. The records give the forms so found, but a film with no such start may have missed as much."], "members": [{"member": "2 × (H2O taken up) on each face", "note": "It lies on another cut of the crystal than the one that breaks the fewest bonds, on which it ended higher or left its phase. Its cut leaves part of a rumpled layer on each face, so each of its layers here joins parts of two. Like films may lie on either cut, and a difference between them can be mainly due to that. The bare film that its change counts from lies on another cut of the crystal, so that change includes rearranging the film from one cut to the other.", "r²SCAN+rVV10": 1.58}, {"member": "4 × (H2O taken up) on each face", "note": "Some of its molecules are on no cation, and its levels depend on how those are turned, so they aren't compared.", "r²SCAN+rVV10": 0.71}, {"member": "2 × (HF taken up) on each face", "note": "It lies on another cut of the crystal than the one that breaks the fewest bonds, on which it ended higher or left its phase. Its cut leaves part of a rumpled layer on each face, so each of its layers here joins parts of two. Like films may lie on either cut, and a difference between them can be mainly due to that. The bare film that its change counts from lies on another cut of the crystal, so that change includes rearranging the film from one cut to the other.", "r²SCAN+rVV10": 1.75}]}]}